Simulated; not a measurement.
{"formula": "Sr2Cu(BO3)2", "space_group": "C2/m", "property": "orbital make-up of the electronic states", "method": {"name": "r²SCAN+U (U = 3 eV on Cu), with Löwdin's projections of the states", "program": "our DFT code", "known_error": "In our tests on eleven compounds of Cr to Ni, VASP's U, which acts on other orbitals than our DFT code's, gave the d states 1 to 9 points more of the valence edge, in one made the lowest empty state another band's, and moved the d states' centre up by up to 0.4 eV and the anion's p down by up to 0.6 in the five where those were compared, while another choice of orbitals often changes a share by 10 to 60% of itself."}, "notes": ["Our DFT code projects the states on free atoms' orbitals, made orthogonal by Löwdin's method, and our own script averages over energy, so counts and shares are approximate.", "A shell's centre is the mean energy of the middle 80% of its filled states, over all its element's atoms, and its marks are the means around their 10% and 90% points. Its count includes its share of the bonds, so a formally empty shell has one too.", "What a shell has below the lowest energy that is counted, as in the 2s bands of N, O and F, is left out, so its count can be short.", "Energies are from the valence-band top, and states are counted down to −12 eV. A shell may have gaps between its marks, so its centre is a mean and needn't be a level. Weight in a distant band can pull a mark far out, and the centre too.", "The U lowers the filled states of the shell that it acts on and raises the empty ones, so these figures depend on its size.", "The shares of the highest filled and the lowest empty state are means over any states that are degenerate with them. Those within 0.3 eV can differ, since a flatter band nearby can outweigh that state.", "The rest of the states lies in shells that aren't named, such as most elements' outer s, or in no orbital, as between the atoms. Most metals' empty p shells aren't projected on, so their neighbours' counts and shares take in part of that weight.", "The empty d shell of Sr is projected on for the shares, and not for the counts.", "The d shell of Sr is wide enough to take in part of the neighbours' states, so its weight in the filled states can be too high.", "The remaining notes are on the crystal's structure and ground state.", "In our tests on ten oxides and oxychlorides of divalent Cu, the gap in r²SCAN with a U missed measured ones by 0.4 eV on average, and was from 1.0 too narrow to 0.4 too wide.", "r²SCAN+U can choose the wrong magnetic order, or give one to a crystal that really has none."], "caution": "The crystal's structure or ground state is in some doubt; see the notes after the results.", "values": {"filled_shells": {"Cu 3d": {"electrons_per_atom": 9.2, "centre_eV": -3.45, "lower_mark_eV": -5.6, "upper_mark_eV": -1.6}, "B 2p": {"electrons_per_atom": 1.0, "centre_eV": -4.37, "lower_mark_eV": -5.8, "upper_mark_eV": -2.5}, "O 2p": {"electrons_per_atom": 5.1, "centre_eV": -2.71, "lower_mark_eV": -5.7, "upper_mark_eV": -0.6}}, "shares_within_0.3_eV_of_the_valence_band_top_percent": {"O 2p": 84, "Cu 3d": 11, "Sr 4d": 2, "B 2p": 1, "the rest": 3}, "shares_within_0.3_eV_of_the_conduction_band_bottom_percent": {"Cu 3d": 63, "O 2p": 29, "B 2p": 2, "Sr 4d": 1, "the rest": 5}, "shares_of_the_highest_filled_state_percent": {"O 2p": 87, "Cu 3d": 9, "Sr 4d": 2, "the rest": 2}, "shares_of_the_lowest_empty_state_percent": {"Cu 3d": 64, "O 2p": 27, "B 2p": 2, "Sr 4d": 1, "the rest": 6}}, "structure": {"cell": {"a": 9.834, "b": 4.993, "c": 5.886, "beta": 115.84}, "sites": [["Sr", "4i", 0.1992, 0, 0.6943], ["Cu", "2a", 0, 0, 0], ["B", "4i", 0.4719, 0, 0.2344], ["O", "4i", 0.3222, 0, 0.1702], ["O", "8j", 0.0539, 0.263, 0.271]], "relaxed_in": "r²SCAN+U (U = 3 eV on Cu)", "starting_structure": "a calculated one from the Alexandria database"}, "ground_state": {"method": "r²SCAN+U", "program": "our DFT code", "energy_above_hull_meV_per_atom": 6, "magnetic_order": "antiferromagnetic"}, "notes_on_the_results": {"notes": ["The remaining notes are on the crystal's structure and ground state.", "The crystal lies 6 meV per atom above another structure of this formula, a measured one (COD 1510650) in space group P2_1/c.", "The electrons with a U may settle in several states, and this is the lowest that a search found in this cell."]}, "run_times": {"this_property": ["Our DFT code, r²SCAN+U single point with density of states, 2 runs (22 atoms, 80 k-points, 720-point k-mesh for the density of states, spin-polarised): 2.2 to 2.6 min each on 16 vCPUs (AMD EPYC).", "Of these, the runs added for the analysis of the shells (methods run: r²SCAN+U) used 36 vCPU-minutes.", "Of these, the runs added for the analysis of the band edges (methods run: r²SCAN+U) used 42 vCPU-minutes.", "A calculation may also rest on runs that weren't added for it."]}}